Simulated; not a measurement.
{"series": "Guests put into the same voids of amorphous Ni₅₅W₄₅, in which only the guest changes", "guest": "Li", "host": "amorphous Ni₅₅W₄₅", "what": "One extra Li atom, put in turn into each cell's roomiest void and the roomiest that lies 4.5 Å or more from that, and the lowest way that was found out of the place in which it comes to rest. That can be the site of a host atom, which it has pushed away. These are single hops, often uphill or with neighbours moving too, and not a path across the film.", "method": "Plane-wave PAW DFT in our DFT code, in neutral cells at the host's own lattice, with a Gaussian smearing of 0.1 eV and no vibrational terms. r²SCAN relaxed the atoms to about 0.025 eV/Å, and ran climbing-image elastic bands to 0.06, at the one k-point (¼, ¼, ¼) and without the program's default test that a top has only one unstable direction. Its energies are single points with a search for lower electronic states, on a shifted 2×2×2 mesh, with a smooth cutoff centred on 510 eV, and are extrapolated to no smearing. PBEsol and RPBE have the same structures, scaled to the host's volume in that functional, with no relaxation or search of their own, so a very low barrier can come out negative. They start from r²SCAN's state, or for a foreign guest from V to Ni afresh, with a moment on it.", "search": "The learned potential PET-MAD-S 1.6 let the guest fall, up to six times, to any lower state that it found within 2 Å or behind a barrier under 0.3 eV. It then pulled it in up to 16 directions until it rested in a well 2 Å or more away, and relaxed up to six of those paths. r²SCAN ran up to four of the lowest. From r²SCAN's start, another learned potential then made bands to up to 32 points around the guest, and r²SCAN ran up to three of the lowest. Where r²SCAN met a lower start, both searches proposed again from there, for up to six rounds in all. r²SCAN's lowest band from the last start that moves the guest 1.8 Å or more is given, with any that ends in a well preferred. In 1 of the voids a like guest's result pointed to a much lower path or site, so its path, or its whole structure with this guest in its place, was tried too, with more rounds from any lower start. ", "definitions": "The solution energy is the cell's with the guest, less the host's and that of an atom of the guest's element. Where the host relaxed to a lower state once the guest was taken out, that state is the reference (host_settled_by_eV). The barrier is the path's top over its start, and the top over the element is the sum of those two. Any settling of the glass along the path counts in its top and end. An element's reference is its crystal, relaxed in each functional: body-centred cubic Li. A rate is (kT/h) exp(−barrier/kT), with that prefactor assumed, for a guest that is already at the start. It ignores the hop back, and so is no rate of diffusion. Neighbours lie within 0.45 Å of the sum of the two covalent radii. Charges and volumes are Bader's, and are null where the program warned of unstable basins at or beside the guest, and for Be, whose charges proved erratic. Moments are Hirshfeld's, and in a host that is otherwise no magnet a small one on the cell alone may be an artefact. atoms_near lists those within 3.6 Å of the guest, by their x, y and z from it in Å. band is at the one k-point, and gives each image's distance of the guest from its start in Å, and its energy in eV. Of the other bands, an unfinished one was usually stopped as too high, so its top is no saddle, and one to no well ends under 0.05 eV below its top. band's_warnings are the program's own codes. estimated_change_at_a_relaxed_volume_eV comes from the pressures and the bulk modulus, and isn't included in any value.", "lab_check": "This missed its check. In 16 scored cases in glasses of metals alone, the main method's mean barrier was on average 48% from the measured activation energy of diffusion (Hahn et al., 1987; Dörner and Mehrer, 1991; Sharma et al., 1994; Faupel et al., 2003; Rigoni et al., 2024), and too low in all, where our mark was 20%. So these single hops' barriers and rates shouldn't be taken for those of long-range diffusion. Changes between guests in one glass were off by a mean of 0.18 eV, or 65% of their measured size, and 8 of the 8 over 0.3 eV had the right sign. Ag's mean barrier in CuZr was 32% over a doubtful measurement that we had set aside beforehand. No solution energy was checked.", "known_errors": "Sites differ, so in nitrides and carbides a case's mean solution energy has a standard error of about 0.24 eV (34% of its typical size), and its mean barrier one of 0.23 eV (18%). In other hosts those are 0.16 eV (26%) and 0.18 eV (16%). A missed path leaves a barrier too high, and a missed site leaves a solution energy too high and usually its barrier too low. A settling of the glass that no run exposed counts as binding, and leaves a solution energy too low. The later rounds of the search lowered the first round's top by over 0.1 eV in 161 of 791 voids. In 5% of hops the motion across the top is chiefly the host's, so the barrier of the guest's own step may differ. In 15 cases, a search twice as hard from another seed moved 90 solution energies by a mean of 0.24 eV (31% of their mean size): 22 down and 14 up by over 0.1 eV, and at worst by 2.0. It moved 88 barriers by a mean of 0.29 eV (22% of their mean size): 22 down and 24 up by over 0.1 eV, and at worst by 2.5. It moved those 15 cases' mean barriers by a mean of 0.16 eV (12% of their mean size). Going from the one k-point to the mesh moved 1309 barriers of voids and vacancies by a mean of 0.05 eV (5% of their mean size), and a 3×3×3 mesh then moved 16 voids' barriers by a mean of 0.02 eV (1% of their mean size). VASP's r²SCAN, on the same structures, differed from 23 barriers by a mean of 0.005 eV (0.5% of their mean size). The test of a top's order left 13 voids' barriers unchanged, 12 of them in metallic glasses. Three more, in trial cells of nitrides, gave no comparison, as the repeat found a lower start. No larger cell was tried.", "the_host": {"cells": "3 periodic cells with no surface, chosen from four or five for a low energy and no strong Bragg peak, though so small a cell can be partly ordered or demixed. Learned potentials quenched them from the melt (NEP89, under 1 GPa, at about 2 and 30 K/ps; PET-MAD-S 1.6 at about 60 K/ps). The learned PET-MAD-S 1.6 annealed each briefly and kept whichever of 520 or more local disturbances, swaps of unlike atoms among them, lowered it, and r²SCAN relaxed it to about zero stress. Such a glass can still settle further, and a deposited film can be more porous, less pure or crystalline.", "atoms_in_a_cell": {"Ni": 55, "W": 45}, "in_r²SCAN_without_spin": {"density_g_cm3": 14.75, "one_cell's_rough_bulk_modulus_GPa": 280, "states_at_the_Fermi_level_per_eV_and_atom": 0.85, "mean_Bader_charges_e": {"Ni": -0.38, "W": 0.46}}}, "over_the_voids": {"solution_energy_eV": {"count": 6, "mean": {"r²SCAN": 0.57, "PBEsol": 0.55, "RPBE": 0.55}, "r²SCAN's_range": [-0.23, 1.32], "r²SCAN's_standard_error": 0.26, "methods'_agreement_beyond_0.05_eV": {"on_each_member's_sign": {"agree": 5, "disagree": 0, "too_close_to_tell": 1}, "on_each_pair's_order": {"agree": 15, "disagree": 0}}}, "barrier_eV": {"count": 6, "mean": {"r²SCAN": 1.68, "PBEsol": 1.7, "RPBE": 1.54}, "r²SCAN's_range": [1.11, 2.48], "r²SCAN's_standard_error": 0.25, "methods'_agreement_beyond_0.05_eV": {"on_each_member's_sign": {"agree": 6, "disagree": 0}, "on_each_pair's_order": {"agree": 14, "disagree": 0, "too_close_to_tell": 1}}}, "top_over_the_element_eV": {"count": 6, "mean": {"r²SCAN": 2.24, "PBEsol": 2.25, "RPBE": 2.1}, "r²SCAN's_range": [1.31, 3.72], "r²SCAN's_standard_error": 0.34, "methods'_agreement_beyond_0.05_eV": {"on_each_member's_sign": {"agree": 6, "disagree": 0}, "on_each_pair's_order": {"agree": 14, "disagree": 0, "too_close_to_tell": 1}}}}, "voids": [{"cell": 1, "solution_energy_eV": {"r²SCAN": 0.43, "PBEsol": 0.36, "RPBE": 0.43}, "barrier_eV": {"r²SCAN": 1.22, "PBEsol": 1.24, "RPBE": 1.11}, "top_over_the_element_eV": {"r²SCAN": 1.66, "PBEsol": 1.6, "RPBE": 1.54}, "end_over_start_eV": {"r²SCAN": 0.12, "PBEsol": 0.15, "RPBE": -0.08}, "log10_of_the_hop's_rate_per_s": {"100 °C": {"r²SCAN": -3.6, "PBEsol": -3.9, "RPBE": -2.1, "spread": 1.8}, "400 °C": {"r²SCAN": 4.0, "PBEsol": 3.8, "RPBE": 4.9, "spread": 1.1}}, "in_r²SCAN": {"start's_distance_from_the_void_Å": 1.1, "at_the_start": {"neighbours": {"Ni": {"count": 5, "shortest_Å": 2.04, "mean_Å": 2.35}, "W": {"count": 6, "shortest_Å": 2.47, "mean_Å": 2.78}}, "charge_e": 0.8, "volume_Å³": 2.5, "moment_μB": 0.0, "atoms_near": "Ni -0.60 1.64 -1.06; Ni 0.00 -1.52 1.55; Ni 1.42 0.33 -1.85; Ni -1.45 -1.85 -0.54; W 1.10 -2.10 -0.69; W -0.38 0.93 2.26; W 1.76 2.15 0.02; Ni -2.25 -0.61 1.54; W -0.88 -0.30 -2.78; W -2.87 0.28 -0.69; Ni 2.94 -0.40 -0.31; W 2.35 0.45 1.91; Ni -0.47 3.10 0.99"}, "host_atoms_displaced_over_1_Å_at_the_start": {"Ni": 1}, "rise_in_the_cell's_pressure_on_insertion_GPa": 1.63, "estimated_change_at_a_relaxed_volume_eV": {"solution_energy": -0.04, "barrier": -0.06}, "at_the_top": {"neighbours": {"Ni": {"count": 5, "shortest_Å": 2.15, "mean_Å": 2.35}, "W": {"count": 6, "shortest_Å": 2.58, "mean_Å": 2.85}}, "charge_e": 0.81, "volume_Å³": 2.6, "moment_μB": 0.0, "atoms_near": "Ni -0.81 1.90 -0.61; Ni -0.10 -1.21 1.82; Ni 1.31 0.66 -1.66; Ni -1.61 -1.57 -0.32; W 1.97 -1.60 0.45; W -0.52 1.26 2.29; W -1.03 0.23 -2.61; W 1.55 2.42 0.31; Ni -2.36 -0.33 1.73; W 2.14 0.56 2.12; W -2.99 0.56 -0.47; Ni 3.19 0.32 -0.39; Ni 1.24 -1.33 -2.91"}, "moving_most_across_the_top": "W, 2.6 Å from the guest", "at_the_end": {"neighbours": {"Ni": {"count": 8, "shortest_Å": 2.33, "mean_Å": 2.52}, "W": {"count": 5, "shortest_Å": 2.67, "mean_Å": 2.98}}, "charge_e": 0.83, "volume_Å³": 2.9, "moment_μB": 0.0}, "jump_Å": 2.29, "neighbours_left_behind": 6, "other_atoms_that_moved_over_1_Å": ["W 2.4", "Ni 1.7", "Ni 1.0"], "band": [[0.0, 0.0], [0.1, 0.2], [0.3, 0.82], [0.5, 1.25], [0.8, 0.83], [1.3, 0.63], [2.0, 0.3], [2.3, 0.14]], "other_bands'_tops_eV": ["1.25", "1.34", "1.35", "1.35 (unfinished)"], "moved_with_spin": false, "rise_in_the_cell's_pressure_from_start_to_top_GPa": 1.0}}, {"cell": 1, "took_the_site_of_a_host_atom": "W", "solution_energy_eV": {"r²SCAN": 1.32, "PBEsol": 1.29, "RPBE": 1.23}, "barrier_eV": {"r²SCAN": 2.39, "PBEsol": 2.39, "RPBE": 2.23}, "top_over_the_element_eV": {"r²SCAN": 3.72, "PBEsol": 3.68, "RPBE": 3.46}, "end_over_start_eV": {"r²SCAN": -0.18, "PBEsol": -0.19, "RPBE": -0.21}, "log10_of_the_hop's_rate_per_s": {"100 °C": {"r²SCAN": -19.4, "PBEsol": -19.4, "RPBE": -17.2, "spread": 2.2}, "400 °C": {"r²SCAN": -4.8, "PBEsol": -4.7, "RPBE": -3.5, "spread": 1.3}}, "in_r²SCAN": {"start's_distance_from_the_void_Å": 2.0, "at_the_start": {"neighbours": {"Ni": {"count": 4, "shortest_Å": 2.35, "mean_Å": 2.66}, "W": {"count": 8, "shortest_Å": 2.64, "mean_Å": 2.79}}, "charge_e": 0.82, "volume_Å³": 2.9, "moment_μB": 0.0, "atoms_near": "Ni -1.64 0.92 -1.41; Ni 1.58 -0.05 2.08; W -2.30 -1.24 -0.30; W 2.23 1.47 0.01; W 2.32 -1.38 -0.12; W 0.20 -2.16 1.62; Ni -0.12 2.72 -0.33; W 0.15 1.95 1.98; W 0.64 1.57 -2.33; W -2.36 1.16 1.26; Ni -0.37 -0.72 -2.81; W -0.15 -2.67 -1.37; Ni -0.69 -0.21 2.96"}, "host_atoms_displaced_over_1_Å_at_the_start": {"Ni": 2, "W": 2}, "rise_in_the_cell's_pressure_on_insertion_GPa": 2.64, "estimated_change_at_a_relaxed_volume_eV": {"solution_energy": -0.1, "barrier": -0.05}, "at_the_top": {"neighbours": {"Ni": {"count": 3, "shortest_Å": 2.08, "mean_Å": 2.23}, "W": {"count": 7, "shortest_Å": 2.35, "mean_Å": 2.68}}, "charge_e": 0.79, "volume_Å³": 2.4, "moment_μB": 0.0, "atoms_near": "Ni -1.12 1.25 1.24; Ni -0.93 -0.21 -1.94; W 1.87 -0.93 1.08; W -0.80 -2.26 -0.47; Ni 1.39 -1.46 -1.42; W -0.09 2.17 -1.23; W 1.57 1.98 0.99; W 2.45 0.86 -1.13; W -0.42 -1.38 2.48; W -2.85 -0.56 0.89; Ni 1.01 0.57 3.15; W 0.86 0.76 -3.38"}, "moving_most_across_the_top": "Ni, 2.1 Å from the guest", "at_the_end": {"neighbours": {"Ni": {"count": 7, "shortest_Å": 2.34, "mean_Å": 2.49}, "W": {"count": 5, "shortest_Å": 2.52, "mean_Å": 2.67}}, "charge_e": 0.81, "volume_Å³": 2.6, "moment_μB": 0.0}, "jump_Å": 2.33, "neighbours_left_behind": 6, "other_atoms_that_moved_over_1_Å": ["Ni 2.5"], "band": [[0.0, 0.0], [0.4, 0.24], [0.9, 1.28], [1.2, 2.21], [1.4, 2.42], [1.4, 1.98], [1.4, 1.95], [1.3, 2.05], [1.6, 1.25], [2.1, 0.08], [2.3, -0.12]], "other_bands'_tops_eV": ["2.81", "2.81 (unfinished)", "4.02 (unfinished)"], "moved_with_spin": false, "rise_in_the_cell's_pressure_from_start_to_top_GPa": 0.53}}, {"cell": 2, "took_the_site_of_a_host_atom": "Ni", "doubts": ["Some of these results are doubtful; see the notes after them."], "solution_energy_eV": {"r²SCAN": -0.08, "PBEsol": -0.08, "RPBE": -0.02}, "barrier_eV": {"r²SCAN": 2.48, "PBEsol": 2.58, "RPBE": 2.42}, "top_over_the_element_eV": {"r²SCAN": 2.39, "PBEsol": 2.5, "RPBE": 2.4}, "end_over_start_eV": {"r²SCAN": 2.58, "PBEsol": 2.7, "RPBE": 2.39}, "log10_of_the_hop's_rate_per_s": {"100 °C": {"r²SCAN": -20.6, "PBEsol": -22.0, "RPBE": -19.8, "spread": 2.2}, "400 °C": {"r²SCAN": -5.4, "PBEsol": -6.2, "RPBE": -5.0, "spread": 1.2}}, "in_r²SCAN": {"start's_distance_from_the_void_Å": 1.5, "at_the_start": {"neighbours": {"Ni": {"count": 5, "shortest_Å": 2.29, "mean_Å": 2.54}, "W": {"count": 8, "shortest_Å": 2.62, "mean_Å": 2.86}}, "charge_e": 0.82, "volume_Å³": 2.8, "moment_μB": 0.0, "atoms_near": "Ni -1.59 0.22 1.63; Ni -1.66 -1.83 -0.18; Ni -2.40 0.39 -0.66; W 1.49 0.64 -2.06; Ni -0.75 1.92 -1.63; W 2.49 -0.99 0.23; W -0.98 -0.43 -2.48; W 0.61 1.62 2.10; Ni 0.58 -2.64 0.65; W 0.71 -1.05 2.56; W 0.59 -2.36 -1.73; W -1.54 2.61 0.59; W 1.13 3.03 -0.19; Ni 2.89 1.52 0.42; W -1.72 -2.15 2.27"}, "host_atoms_displaced_over_1_Å_at_the_start": {"Ni": 1}, "rise_in_the_cell's_pressure_on_insertion_GPa": 1.83, "estimated_change_at_a_relaxed_volume_eV": {"solution_energy": -0.05, "barrier": -0.07}, "at_the_top": {"neighbours": {"Ni": {"count": 4, "shortest_Å": 2.31, "mean_Å": 2.51}, "W": {"count": 8, "shortest_Å": 2.64, "mean_Å": 2.84}}, "charge_e": 0.82, "volume_Å³": 2.8, "moment_μB": 0.0, "atoms_near": "Ni -1.51 0.50 1.68; Ni -2.33 0.19 -0.53; Ni 0.88 -2.39 0.65; W 1.53 0.92 -1.95; Ni -0.81 2.06 -1.54; W -0.97 -0.22 -2.51; W 2.60 -0.72 0.27; W 0.70 -0.85 2.52; W 0.71 1.80 2.05; W 0.81 -1.97 -1.89; W -1.53 -1.97 1.56; W -1.47 2.90 0.64; Ni -0.66 -3.23 -0.62; W 1.18 3.29 -0.18; Ni 3.04 1.78 0.48"}, "moving_most_across_the_top": "Ni, 3.4 Å from the guest", "at_the_end": {"neighbours": {"Ni": {"count": 7, "shortest_Å": 2.37, "mean_Å": 2.55}, "W": {"count": 4, "shortest_Å": 2.69, "mean_Å": 2.75}}, "charge_e": 0.83, "volume_Å³": 2.9, "moment_μB": 0.0}, "jump_Å": 2.32, "neighbours_left_behind": 8, "other_atoms_that_moved_over_1_Å": ["Ni 3.1"], "band": [[0.0, 0.0], [0.1, 0.25], [0.2, 1.1], [0.2, 2.52], [0.1, 2.31], [0.1, 2.41], [0.2, 1.54], [0.5, 1.05], [1.6, 1.92], [2.2, 2.21], [2.3, 2.41]], "band's_warnings": ["neb_end_point"], "other_bands'_tops_eV": ["3.82", "2.81 (unfinished)", "2.88 (unfinished)", "3.55 (unfinished)", "3.60 (unfinished)"], "moved_with_spin": false, "rise_in_the_cell's_pressure_from_start_to_top_GPa": 0.99}, "notes_on_the_results": {"doubts": ["The motion across the top is chiefly that of other atoms, so the barrier of the hopping atom's own step may differ.", "The end lies under 0.05 eV below the top, on the band or in the single points, so the guest may fall straight back."]}}, {"cell": 2, "took_the_site_of_a_host_atom": "W", "solution_energy_eV": {"r²SCAN": -0.23, "PBEsol": -0.28, "RPBE": -0.18}, "barrier_eV": {"r²SCAN": 1.53, "PBEsol": 1.57, "RPBE": 1.26}, "top_over_the_element_eV": {"r²SCAN": 1.31, "PBEsol": 1.29, "RPBE": 1.08}, "end_over_start_eV": {"r²SCAN": -0.27, "PBEsol": -0.21, "RPBE": -0.24}, "log10_of_the_hop's_rate_per_s": {"100 °C": {"r²SCAN": -7.8, "PBEsol": -8.3, "RPBE": -4.1, "spread": 4.2}, "400 °C": {"r²SCAN": 1.7, "PBEsol": 1.4, "RPBE": 3.7, "spread": 2.3}}, "in_r²SCAN": {"start's_distance_from_the_void_Å": 3.6, "at_the_start": {"neighbours": {"Ni": {"count": 6, "shortest_Å": 2.3, "mean_Å": 2.44}, "W": {"count": 5, "shortest_Å": 2.53, "mean_Å": 2.75}}, "charge_e": 0.82, "volume_Å³": 2.7, "moment_μB": 0.0, "atoms_near": "Ni 1.64 1.58 -0.31; Ni 1.68 -0.46 -1.62; Ni -0.26 1.02 -2.17; Ni -1.13 0.61 2.04; Ni 0.41 -1.47 1.95; W -2.01 -1.43 0.57; Ni 1.20 0.89 2.17; W 2.48 -0.63 0.67; W -2.51 1.12 -0.34; W -0.58 -1.46 -2.36; W -0.49 2.90 -0.34; Ni -0.54 -3.24 -0.30; W 1.89 -2.87 -0.84"}, "host_atoms_displaced_over_1_Å_at_the_start": {"Ni": 1, "W": 2}, "rise_in_the_cell's_pressure_on_insertion_GPa": 1.5, "estimated_change_at_a_relaxed_volume_eV": {"solution_energy": -0.03, "barrier": -0.06}, "at_the_top": {"neighbours": {"Ni": {"count": 6, "shortest_Å": 2.24, "mean_Å": 2.48}, "W": {"count": 4, "shortest_Å": 2.57, "mean_Å": 2.74}}, "charge_e": 0.82, "volume_Å³": 2.8, "moment_μB": 0.0, "atoms_near": "Ni 0.20 -1.71 1.43; Ni 1.92 -0.05 1.31; Ni 0.85 -2.17 -0.86; Ni 2.10 0.62 -1.23; Ni 0.54 2.07 1.32; W -2.05 0.34 -1.51; W 0.01 2.19 -1.47; Ni -2.54 -0.80 0.84; W -2.05 1.72 0.80; W -1.60 -2.29 -0.96; Ni 0.32 0.03 -2.97; Ni -0.13 0.72 3.04; W 3.18 -1.54 -0.23"}, "moving_most_across_the_top": "Ni, 2.2 Å from the guest", "at_the_end": {"neighbours": {"Ni": {"count": 6, "shortest_Å": 2.27, "mean_Å": 2.44}, "W": {"count": 7, "shortest_Å": 2.64, "mean_Å": 2.93}}, "charge_e": 0.82, "volume_Å³": 2.8, "moment_μB": 0.0}, "jump_Å": 2.4, "neighbours_left_behind": 5, "other_atoms_that_moved_over_1_Å": ["Ni 2.5", "Ni 2.5"], "band": [[0.0, 0.0], [0.1, 0.06], [0.4, 0.41], [0.6, 0.96], [0.9, 1.18], [1.3, 1.43], [1.5, 1.56], [1.6, 1.19], [1.9, 0.26], [2.3, -0.18], [2.4, -0.27]], "other_bands'_tops_eV": ["1.61", "2.49 (unfinished)", "2.70 (unfinished)", "2.93 (unfinished)"], "moved_with_spin": false, "rise_in_the_cell's_pressure_from_start_to_top_GPa": 1.07}}, {"cell": 3, "solution_energy_eV": {"r²SCAN": 1.09, "PBEsol": 1.07, "RPBE": 1.02}, "barrier_eV": {"r²SCAN": 1.32, "PBEsol": 1.36, "RPBE": 1.17}, "top_over_the_element_eV": {"r²SCAN": 2.41, "PBEsol": 2.43, "RPBE": 2.19}, "end_over_start_eV": {"r²SCAN": -0.52, "PBEsol": -0.34, "RPBE": -0.44}, "log10_of_the_hop's_rate_per_s": {"100 °C": {"r²SCAN": -5.0, "PBEsol": -5.5, "RPBE": -2.9, "spread": 2.6}, "400 °C": {"r²SCAN": 3.3, "PBEsol": 2.9, "RPBE": 4.4, "spread": 1.5}}, "in_r²SCAN": {"start's_distance_from_the_void_Å": 0.5, "at_the_start": {"neighbours": {"Ni": {"count": 5, "shortest_Å": 2.08, "mean_Å": 2.16}, "W": {"count": 4, "shortest_Å": 2.38, "mean_Å": 2.56}}, "charge_e": 0.78, "volume_Å³": 2.3, "moment_μB": 0.0, "atoms_near": "Ni 1.08 -0.81 1.58; Ni -0.61 2.01 -0.34; Ni -1.87 -0.13 -1.05; Ni -0.81 0.69 1.89; Ni 2.08 -0.19 -0.88; W 0.19 -2.14 -1.02; W 1.56 1.70 1.04; W 0.06 0.76 -2.45; W -2.16 -1.24 1.17; Ni -2.76 1.53 0.71; Ni -0.32 -2.89 1.77; W 2.06 2.43 -1.51; W 2.31 -2.60 0.69"}, "host_atoms_displaced_over_1_Å_at_the_start": {}, "rise_in_the_cell's_pressure_on_insertion_GPa": 1.71, "estimated_change_at_a_relaxed_volume_eV": {"solution_energy": -0.04, "barrier": -0.05}, "at_the_top": {"neighbours": {"Ni": {"count": 6, "shortest_Å": 2.08, "mean_Å": 2.42}, "W": {"count": 5, "shortest_Å": 2.27, "mean_Å": 2.69}}, "charge_e": 0.79, "volume_Å³": 2.5, "moment_μB": 0.0, "atoms_near": "Ni 0.28 -1.52 1.40; Ni 1.73 0.85 0.91; W -2.16 0.57 0.39; W 0.86 -0.46 -2.05; Ni -0.28 2.17 0.99; Ni -1.03 1.48 -1.68; Ni -1.76 -0.86 -1.68; Ni -2.00 -1.95 0.57; W 2.71 -1.07 -0.13; W 0.23 0.60 2.87; W -0.12 -2.77 -1.24; Ni 2.56 1.42 -1.50"}, "moving_most_across_the_top": "the guest", "at_the_end": {"neighbours": {"Ni": {"count": 6, "shortest_Å": 2.24, "mean_Å": 2.48}, "W": {"count": 7, "shortest_Å": 2.65, "mean_Å": 2.87}}, "charge_e": 0.82, "volume_Å³": 2.7, "moment_μB": 0.0}, "jump_Å": 3.22, "neighbours_left_behind": 6, "other_atoms_that_moved_over_1_Å": ["Ni 1.9", "W 1.3", "Ni 1.0"], "band": [[0.0, 0.0], [0.8, 0.5], [1.8, 1.33], [2.4, 1.04], [2.7, 0.8], [3.0, 0.14], [3.2, -0.52]], "other_bands'_tops_eV": ["1.33", "1.76", "2.07", "1.76 (unfinished)", "1.99 (unfinished)"], "moved_with_spin": false, "rise_in_the_cell's_pressure_from_start_to_top_GPa": 0.77}}, {"cell": 3, "took_the_site_of_a_host_atom": "Ni", "solution_energy_eV": {"r²SCAN": 0.86, "PBEsol": 0.95, "RPBE": 0.83}, "barrier_eV": {"r²SCAN": 1.11, "PBEsol": 1.07, "RPBE": 1.07}, "top_over_the_element_eV": {"r²SCAN": 1.98, "PBEsol": 2.02, "RPBE": 1.91}, "end_over_start_eV": {"r²SCAN": 0.98, "PBEsol": 0.89, "RPBE": 0.91}, "log10_of_the_hop's_rate_per_s": {"100 °C": {"r²SCAN": -2.1, "PBEsol": -1.5, "RPBE": -1.6, "spread": 0.6}, "400 °C": {"r²SCAN": 4.8, "PBEsol": 5.1, "RPBE": 5.1, "spread": 0.3}}, "in_r²SCAN": {"start's_distance_from_the_void_Å": 1.6, "at_the_start": {"neighbours": {"Ni": {"count": 8, "shortest_Å": 2.44, "mean_Å": 2.65}, "W": {"count": 6, "shortest_Å": 2.81, "mean_Å": 2.95}}, "charge_e": 0.84, "volume_Å³": 3.0, "moment_μB": 0.0, "atoms_near": "Ni -1.77 1.53 -0.67; Ni 0.53 1.88 -1.61; Ni 0.05 -1.83 -1.81; Ni 0.04 0.50 2.54; Ni 2.12 0.43 1.44; Ni -1.14 0.05 -2.47; W 0.94 -1.73 2.01; W -2.31 -1.51 -0.62; Ni 1.42 0.04 -2.47; W 0.48 2.75 0.71; W 2.38 -1.51 -0.62; Ni -0.06 -2.89 0.28; Ni -1.96 1.42 1.73; W -1.92 -1.18 2.05; W 2.96 1.08 -0.71"}, "host_atoms_displaced_over_1_Å_at_the_start": {"Ni": 2}, "rise_in_the_cell's_pressure_on_insertion_GPa": 2.77, "estimated_change_at_a_relaxed_volume_eV": {"solution_energy": -0.11, "barrier": 0.04}, "at_the_top": {"neighbours": {"Ni": {"count": 5, "shortest_Å": 2.02, "mean_Å": 2.39}, "W": {"count": 6, "shortest_Å": 2.32, "mean_Å": 2.7}}, "charge_e": 0.78, "volume_Å³": 2.4, "moment_μB": 0.0, "atoms_near": "Ni 0.85 -1.81 0.27; Ni 0.46 0.17 -2.12; Ni 0.65 2.09 -0.34; W -2.07 0.44 -0.95; W 1.54 0.32 1.79; W -1.57 0.85 1.87; W -1.73 -2.01 0.45; Ni -0.41 -1.35 2.37; Ni -1.05 -1.69 -1.93; W 2.75 0.52 -0.78; W 2.13 -1.84 -1.72; Ni 0.40 2.46 2.22; Ni -0.73 2.08 -2.64"}, "moving_most_across_the_top": "the guest", "at_the_end": {"neighbours": {"Ni": {"count": 5, "shortest_Å": 2.01, "mean_Å": 2.34}, "W": {"count": 6, "shortest_Å": 2.39, "mean_Å": 2.64}}, "charge_e": 0.79, "volume_Å³": 2.4, "moment_μB": 0.0}, "jump_Å": 2.46, "neighbours_left_behind": 7, "other_atoms_that_moved_over_1_Å": ["Ni 2.7", "Ni 1.4", "Ni 1.4"], "band": [[0.0, 0.0], [0.3, 0.27], [0.6, 0.66], [0.9, 0.74], [1.2, 0.7], [1.1, 0.8], [1.2, 0.94], [1.7, 1.09], [2.1, 1.17], [2.4, 1.09], [2.5, 1.07]], "other_bands'_tops_eV": ["1.18", "1.45 (unfinished)", "1.56 (unfinished)", "2.17 (unfinished)"], "moved_with_spin": false, "rise_in_the_cell's_pressure_from_start_to_top_GPa": -0.62}}], "run_times": ["a search for paths on the learned potential PET-MAD-S 1.6 (101 atoms): 2,693 s on 16 vCPUs (Intel Xeon).", "r²SCAN relaxations and elastic bands in our DFT code, for a guest in a void, 15 runs (101 atoms): 25 to 127 s each on one H100.", "searches for saddles and their ends with a learned potential, and not DFT, 7 runs (101 atoms): 53 to 98 s each on one shared H100.", "searches for lower electronic states, and single points in r²SCAN, PBEsol and RPBE, in our DFT code, 7 runs (100 to 101 atoms): 49 to 142 s each on one H100.", "a search for paths on the learned potential PET-MAD-S 1.6 (101 atoms): 2,828 s on 4 vCPUs (AMD EPYC 9755).", "r²SCAN relaxation of an element's crystal in our DFT code (1 atoms): 8 s on 8 vCPUs (AMD EPYC).", "PBEsol relaxation of an element's crystal in our DFT code (1 atoms): 7 s on 8 vCPUs (AMD EPYC).", "RPBE relaxation of an element's crystal in our DFT code (1 atoms): 6 s on 8 vCPUs (AMD EPYC).", "searches for lower electronic states, and single points in r²SCAN, PBEsol and RPBE, in our DFT code, 2 runs (100 atoms): 46 to 49 s each on one H200."]}